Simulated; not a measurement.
{"formula": "SiSe2", "space_group": "Ibam", "property": "the gap in a hybrid whose exact exchange follows the crystal's screening at every distance", "method": {"name": "a range-separated dielectric-dependent hybrid, starting from the crystal as relaxed in r²SCAN+rVV10", "program": "dft", "run_in": "DD-RSH-CAM with spin–orbit coupling", "in_general": "DD-RSH-CAM (Chen et al., 2018, Phys. Rev. Materials 2, 073803) has full exact exchange at short range, and at long range a share 1/ε∞, by r²SCAN. Elements beyond Ni bring spin–orbit coupling, except beside some lanthanides. Zero-point motion is omitted. On 37 semiconductors without O or Cu, at measured cells, its mean error was 0.16 eV, and plain HSE06's 0.22. Many oxides' gaps are 0.5 to 1 eV too wide. The DFT code gives the permittivity, the screening and the levels. Our own scripts fit the range, and find the band edges, taking levels between the k-mesh's points from a like hybrid of shorter range."}, "caution": "Some of these results are doubtful; see the notes after them.", "structure": {"cell": {"a": 5.999, "b": 9.57, "c": 5.849}, "sites": [["Si", "4a", 0, 0, 0.25], ["Se", "8j", 0.2146, 0.1244, 0]], "relaxed_in": "r²SCAN+rVV10", "starting_structure": "a measured one from the Crystallography Open Database"}, "values": {"band_gap_by_DD-RSH-CAM_in_eV": 3.29, "excess_of_the_least_direct_gap_over_the_band_gap_by_DD-RSH-CAM_in_eV": 0.23, "electronic_permittivity_by_r²SCAN": 4.82, "inverse_range_of_the_screening_in_Å⁻¹": 1.18}, "notes_on_the_results": {"notes": ["The DFT code calculated the crystal as relaxed in r²SCAN+rVV10, with no atom moved, and made its orbitals self-consistent in the dielectric-dependent hybrid DD-RSH-CAM. Here its share of exact exchange falls from 100% at short range to 20.8% at long range, and the rest is PBE's. The share is half way down when two electrons are 0.40 Å apart.", "The share at long range is the inverse of the electronic permittivity, which by perturbation theory in r²SCAN is 4.82, the mean of the principal values 4.03, 4.36 and 6.07. One share is a rough description of screening that differs so much by direction.", "The inverse range, μ = 1.18 Å⁻¹, is fitted to the screening, as calculated at 708 wavevectors in the random-phase approximation on r²SCAN's bands.", "Band gap in DD-RSH-CAM, with spin–orbit coupling: 3.29 eV, indirect, from a point near k = (0.6, 0, 0) to the zone-boundary point k = (0, 1, 0). The least direct gap is 3.52 eV, at the zone-boundary point k = (0, 1, 0). Without the coupling the band gap is the same. Here k is in the reciprocal axes of the conventional cell."]}, "run_times": {"this_calculation": ["r²SCAN DFPT permittivity and Born charges with their ground state (6 atoms, 5×5×5 k-mesh, 5×5×5 k-mesh for the density and further k-points of its own for the field's response): 10 s on 16 vCPUs (AMD EPYC).", "RPA@r²SCAN dielectric matrix at one q-point with its ground state (6 atoms, 4 k-points, 700 empty bands, 150 eV screening cutoff): 10 s on 16 vCPUs (Intel Xeon).", "DD-RSH-CAM single point (6 atoms, 4×4×4 k-mesh): 27 s on 16 vCPUs (AMD EPYC).", "DD-RSH-CAM's screened stand-in single point with band energies (6 atoms, 4×4×4 k-mesh, bands at 2 k-points): 27 s on 16 vCPUs (Intel Xeon).", "r²SCAN+SOC single point with band energies (6 atoms, 32 k-points, with a search for the band edges over many further k-points): 8 s on 16 vCPUs (AMD EPYC).", "DD-RSH-CAM+SOC single point (6 atoms, 4×4×4 k-mesh): 3.5 min on 16 vCPUs (Intel Xeon).", "DD-RSH-CAM's screened stand-in+SOC single point with band energies (6 atoms, 4×4×4 k-mesh, bands at 1 k-point): 3.2 min on 16 vCPUs (AMD EPYC).", "Together these used 2.2 vCPU-hours."]}}